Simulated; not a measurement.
{"formula": "KNiCoCl6", "space_group": "P312", "property": "refractive index and optical absorption", "method": {"name": "r²SCAN+U+rVV10 by independent particles, moved to HSE06's gap, without excitons, local fields, phonons or spin–orbit coupling", "program": "dft", "known_error": "In our test on pyrite, in which so large a shift was set by d levels, this method put the edge of absorption over 1 eV too high."}, "notes": ["In a magnet one shift for all transitions is crude, and those within an ion's own shell, which colour many such crystals, are missing.", "The onsets share the error of HSE06's gap. In our tests on 44 magnetic insulators of 3d metals, HSE06 missed the measured gap, mostly an edge of absorption, by 0.7 eV on average, and was usually too wide.", "Coordinates of k are in the reciprocal axes of the conventional cell.", "The remaining notes are on the crystal's structure and ground state.", "In our tests on five chlorides and bromides, the gap in r²SCAN with a U was up to 1.5 eV too narrow.", "r²SCAN+U+rVV10 can choose the wrong magnetic order, or give one to a crystal that really has none."], "caution": "Some of these results are doubtful; see the notes after them.", "values": {"refractive_index_at_long_wavelengths": 1.87, "electronic_permittivity": 3.5, "refractive_index_at_589_nm": 1.95, "refractive_index_at_589_nm_by_polarisation": {"across c": 1.98, "along c": 1.89}, "birefringence_at_long_wavelengths": 0.065, "birefringence_at_589_nm": 0.088, "abbe_number": 14, "onset_of_direct_absorption_at_1_per_μm_eV": 3.33, "onset_above_band_gap_eV": 0.09, "onset_of_direct_absorption_at_10_per_μm_eV": 3.57, "direct_absorption_at_589_nm_per_μm": 0, "efficiency_of_an_ideal_solar_cell_0.5_μm_thick_by_direct_absorption_percent": 2.0}, "structure": {"cell": {"a": 6.047, "c": 6.899}, "sites": [["K", "1a", 0, 0, 0], ["Ni", "1d", "1/3", "2/3", 0.5], ["Co", "1f", "2/3", "1/3", 0.5], ["Cl", "6l", 0.3721, 0.0151, 0.6905]], "relaxed_in": "r²SCAN+U+rVV10 (U = 2.4 eV on Ni and 2.3 eV on Co)", "starting_structure": "a calculated one from the Alexandria database"}, "ground_state": {"method": "r²SCAN+U+rVV10", "program": "dft", "energy_above_hull_meV_per_atom": 76, "magnetic_order": "ferromagnetic", "kind_of_order_is_decided_in_this_method": false}, "notes_on_the_results": {"notes": ["The shift to HSE06's gap, of 1.07 eV, is probably set by d or f levels. It would then be false for the other transitions, and this spectrum far from the real one.", "Every transition is moved up by 1.07 eV, which makes the least direct gap 3.30 eV, as in HSE06. The band gap in HSE06 is 3.24 eV, and without a phonon or the flip of a spin nothing is absorbed between the two.", "The transition across r²SCAN+U+rVV10's least direct gap, at a point near k = (0.64, −0.32, 0.06), is forbidden or nearly so: its Kane energy 2|p|²/m is under 0.01 eV. The first transition at that point whose mean Kane energy is 1 eV or more lies 2.72 eV higher.", "The polarisations' onsets lie close together: their spread, from where one reaches 1 per μm to where all do, is 0.01 eV.", "Up to 10 eV, the mean ε₂, smoothed by 0.1 eV, has peaks of 2.5 at 3.8 eV, 3.7 at 4.7 eV and 2.5 at 5.6 eV.", "If this gap lies between the filled and the empty d levels of Co, HSE06 may overstate it, since in pyrite it sets such levels over 1 eV farther apart than GW does (Zhang and Jiang, 2021, Front. Chem. 9, 747972). The onsets would then be too high, and the index too low.", "The remaining notes are on the crystal's structure and ground state.", "The magnetic order is undecided, since the lowest states are too close to rank with confidence."]}, "run_times": {"this_property": ["HSE06 single point with band energies (9 atoms, 36 k-points, bands at 6 k-points, spin-polarised): 1.8 min on 16 vCPUs (Intel Xeon).", "r²SCAN+U+rVV10 single point with independent-particle optics (9 atoms, 192 k-points, 95 bands, k·p interpolation between the k-points, spin-polarised): 69 s on 16 vCPUs (Intel Xeon).", "r²SCAN+U+rVV10 single point with independent-particle optics (9 atoms, 192 k-points, 1 k-point for the optics, 27 empty bands, spin-polarised): 47 s on 16 vCPUs (Intel Xeon).", "Together these used 60 vCPU-minutes."]}}